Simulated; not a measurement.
{"formula": "Ba8PtSi2O14", "space_group": "C2/m", "property": "refractive index and optical absorption", "method": {"name": "r²SCAN by independent particles, moved to HSE06's gap, without excitons, local fields, phonons or spin–orbit coupling", "program": "dft", "known_error": "In our tests on 54 crystals with direct gaps over 1.2 eV, it missed the refractive index measured below the gap by 3% on average, while Abbe numbers were about a quarter too high, and absorption near the edge was often only half the measured."}, "notes": ["If p, d or f levels of Pt form a band edge, spin–orbit coupling mixes them, which can brighten a weak or forbidden transition, though not one that parity forbids, and can shrink the spread between polarisations.", "If this gap lies between the filled and the empty d levels of Pt, excitations within that shell can absorb light far below it.", "The onsets share the error of HSE06's gap. We have no test on such crystals, and in our tests on nine compounds of Pd, Pt or Ir without moments, none an oxide, fluoride or chloride, HSE06 missed the measured gap by 0.3 eV on average, either way.", "Coordinates of k are in the reciprocal axes of the conventional cell.", "The remaining notes are on the crystal's structure and ground state.", "In our tests on compounds of Rh, Ir, Pd, Pt or Au with oxygen or a halogen, the gap in r²SCAN was typically 30 to 50% narrower than HSE06's, which may itself be too wide."], "caution": "Some of these results are doubtful; see the notes after them.", "structure": {"cell": {"a": 20.067, "b": 5.995, "c": 7.517, "beta": 111.21}, "sites": [["Ba", "4i", 0.0942, 0, 0.4643], ["Ba", "4i", 0.1685, 0, 0.991], ["Ba", "4i", 0.3166, 0, 0.7008], ["Ba", "4i", 0.4775, 0, 0.1988], ["Pt", "2a", 0, 0, 0], ["Si", "4i", 0.3301, 0, 0.2913], ["O", "4i", 0.036, 0, 0.7694], ["O", "4i", 0.3296, 0, 0.0738], ["O", "4i", 0.4108, 0, 0.4535], ["O", "8j", 0.0782, 0.2284, 0.1362], ["O", "8j", 0.2114, 0.2764, 0.6779]], "relaxed_in": "r²SCAN", "starting_structure": "a guess, made by putting other elements into another crystal's structure, and relaxing or resizing it with learned potentials"}, "values": {"refractive_index_at_long_wavelengths": 1.92, "electronic_permittivity": 3.67, "refractive_index_at_589_nm": 1.95, "refractive_index_at_589_nm_by_polarisation": {"along b": 1.91, "at 14° from c": 1.96, "at 35° from a": 1.99}, "birefringence_at_long_wavelengths": 0.065, "birefringence_at_589_nm": 0.072, "abbe_number": 35, "onset_of_direct_absorption_at_1_per_μm_eV": 4.03, "onset_above_band_gap_eV": 0.08, "onset_of_direct_absorption_at_10_per_μm_eV": 5.08, "direct_absorption_at_589_nm_per_μm": 0, "efficiency_of_an_ideal_solar_cell_0.5_μm_thick_by_direct_absorption_percent": 0.0}, "ground_state": {"method": "r²SCAN", "program": "dft", "energy_above_hull_meV_per_atom": 0, "magnetic_order": "none"}, "notes_on_the_results": {"notes": ["Every transition is moved up by 1.27 eV, which makes the least direct gap 3.98 eV, as in HSE06. The band gap in HSE06 is 3.95 eV, and without phonons nothing is absorbed between the two.", "The transition across r²SCAN's least direct gap, at the zone-boundary point k = (1, 0, 0), is forbidden or nearly so: its Kane energy 2|p|²/m is under 0.01 eV. The first transition at that point whose mean Kane energy is 1 eV or more lies 1.23 eV higher.", "Some polarisation reaches 1 per μm at 4.00 eV, and at 5.04 eV all of them do, a spread of 1.03 eV. The first polarisation lies at 8° from c and the last perpendicular to the ab plane, 31° apart. In between, the strongest absorption falls back to 0.07 per μm, at 4.51 eV.", "Up to 11 eV, the mean ε₂, smoothed, has peaks of 0.26 at 4.2 eV, 1.6 at 5.6 eV, 5.2 at 7.0 eV and 4.1 at 8.9 eV.", "Spin–orbit coupling, which is left out, narrows the least direct gap by 0.08 eV, and may move the onsets by as much.", "The remaining notes are on the crystal's structure and ground state.", "The crystal's relaxation began in space group C2 with 25 atoms in the primitive cell, and ended within 0.03 Å of the higher symmetry of space group C2/m."]}, "run_times": {"this_property": ["HSE06 single point with band energies (25 atoms, 36 k-points, bands at 4 k-points): 85 s on 16 vCPUs (AMD EPYC).", "r²SCAN single point with independent-particle optics (25 atoms, 48 k-points, 130 empty bands): 26 min on 4 vCPUs (AMD EPYC).", "r²SCAN single point with independent-particle optics (25 atoms, 48 k-points, 1 k-point for the optics, 88 empty bands): 34 s on 16 vCPUs (AMD EPYC).", "Together these used 2.2 vCPU-hours."]}}